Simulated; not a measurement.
{"formula": "K4Cu3PdF12", "space_group": "Im-3m", "property": "a calculation that gave no result", "of": {"calculation": "magnetocrystalline anisotropy", "settings": {"functional": "r2SCAN", "self-consistent": false}}, "method": {"name": "magnetocrystalline anisotropy, for the crystal as relaxed in r²SCAN+U (U = 3 eV on Cu)", "program": "dft"}, "notes": ["The remaining notes are on the crystal's structure and ground state.", "r²SCAN+U can choose the wrong magnetic order, or give one to a crystal that really has none.", "Where Cu is beyond divalent, the gap and the moments can be false: r²SCAN with a U gave both to LaCuO₃, whose films are paramagnetic metals (Wang et al., arXiv:2504.07369, 2025)."], "caution": "The crystal's structure or ground state is in some doubt; see the notes after the results.", "structure": {"cell": {"a": 8.165}, "sites": [["K", "8c", 0.25, 0.25, 0.25], ["Cu", "6b", 0, 0.5, 0.5], ["Pd", "2a", 0, 0, 0], ["F", "12d", 0.25, 0, 0.5], ["F", "12e", 0.2635, 0, 0]], "relaxed_in": "r²SCAN+U (U = 3 eV on Cu)", "starting_structure": "a calculated one from the Alexandria database"}, "ground_state": {"method": "r²SCAN+U", "program": "dft", "energy_above_hull_meV_per_atom": 26, "magnetic_order": "antiferromagnetic", "kind_of_order_is_decided_in_this_method": false}, "notes_on_the_results": {"notes": ["The anisotropy is not settled, since r²SCAN loses the gap that the crystal has in its ground state; and since the spins' response to spin–orbit coupling could not be solved in second variation. The finest k-mesh has 125 points, with a smearing of 0.1 eV.", "The remaining notes are on the crystal's structure and ground state.", "The magnetic order is undecided, since a last start reached a state below the one that is given, and no other orders were tried there.", "In rougher runs, whose k-points may differ, another magnetic order lies only 1.0 meV per Cu or Pd atom above the one that is given, and has a gap in r²SCAN+U that is about 0.4 eV narrower.", "Relaxed from bonds that are long and short in turn from ion to ion, which the starting structure's symmetry forbids, the crystal reaches a state with opposed spins that lies 53 meV per Cu or Pd atom below the state that is given, with a gap of about 1.1 eV. That shifts atoms by up to 0.17 Å, and the gain includes any tilts or other moves that come with it. So it would distort, and the values are the undistorted crystal's.", "The crystal has moments on Pd, which has no U, and in our tests on such compounds the gap in r²SCAN+U was typically a third of HSE06's."]}, "run_times": {"this_calculation": ["r²SCAN single point with force-theorem magnetic anisotropy, stopped by an error (40 atoms, 3×3×3 k-mesh, spin-polarised): 47 s on 16 vCPUs (Intel Xeon).", "r²SCAN single point (40 atoms, 3×3×3 k-mesh, spin-polarised): 51 s on 4 vCPUs (Intel Xeon).", "r²SCAN single point (40 atoms, 5×5×5 k-mesh, spin-polarised): 33 s on 16 vCPUs (Intel Xeon).", "Together these used 25 vCPU-minutes."]}}